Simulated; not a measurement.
{"formula": "La(BF4)3", "space_group": "P6_3/m", "property": "relaxed structure and formation energy", "method": {"name": "r²SCAN", "program": "dft", "known_error": "On oxides and halides in our tests, it missed measured formation enthalpies by 0.07 eV per atom and volumes by 1% on average. Its competing phases and elements may have used any of our builds. Put on one zero, their energies agreed within 0.13 meV per atom in nine of ten, but about one magnetic run in fifty ended in another state."}, "notes": ["A learned potential took the relaxation's first steps, and DFT finished it. No distortion of lower symmetry was looked for, except any that an order of spins or orbitals brings, so the crystal may be unstable against one.", "The hull is built from a list of measured and predicted phases of these elements, in the same method. Most of those were relaxed by a learned potential and then loosely by DFT, which in a few left the potential's cell as it was.", "A label such as F1 counts that element's sites, in the structure's order.", "The formation energy is relative to double hcp La, α-rhombohedral B and F₂ molecules.", "Our list of phases has no other structure of this formula, so none was compared.", "The gap of a halide in r²SCAN is typically 25 to 35% too narrow, by our tests."], "structure": {"cell": {"a": 9.113, "c": 5.895}, "sites": [["La", "2c", "1/3", "2/3", 0.25], ["B", "6h", 0.3846, 0.0935, 0.25], ["F", "6h", 0.0243, 0.4698, 0.25], ["F", "6h", 0.2161, 0.0152, 0.25], ["F", "12i", 0.1996, 0.7421, 0.5563]], "relaxed_in": "r²SCAN", "before_relaxation": {"source": "a guess, made by putting other elements into another crystal's structure, and relaxing or resizing it with learned potentials", "space_group": "P6_3/m", "cell": {"a": 9.237, "c": 5.91}, "sites": [["La", "2c", "1/3", "2/3", 0.25], ["B", "6h", 0.3904, 0.0933, 0.25], ["F", "6h", 0.0226, 0.4729, 0.25], ["F", "6h", 0.224, 0.0156, 0.25], ["F", "12i", 0.1986, 0.7374, 0.5566]]}}, "values": {"formation_energy_eV_per_atom": -3.433, "energy_above_hull_meV_per_atom": 0, "cohesive_energy_eV_per_atom": 5.5, "band_gap_eV": 6.37, "gap_is_direct": true, "least_direct_gap_eV": 6.37, "density_g_per_cm3": 3.13, "volume_Å3_per_atom": 13.25, "magnetic_order": "none", "dimensions_of_bonding": 3, "is_polar": false, "nearest_neighbours_Å": {"B–F": 1.33, "La–F": 2.46}, "neighbours": {"La": "9 F (6 at 2.46 and 3 at 2.47 Å) [LaF₉ tricapped trigonal prism]", "B": "4 F (1 at 1.33 and 3 at 1.43 Å)", "F1": "1 B at 1.43 Å and 1 La at 2.47 Å", "F2": "1 B at 1.33 Å", "F3": "1 B at 1.43 Å and 1 La at 2.46 Å"}, "lowest_mixture_of_other_formulas": [{"formula": "BF3", "space_group": "P2_1/c", "share_of_atoms": 0.75, "formation_energy_eV_per_atom": -2.998, "structure_is_from": "the Materials Project"}, {"formula": "LaF3", "space_group": "P-3c1", "share_of_atoms": 0.25, "formation_energy_eV_per_atom": -4.508, "structure_is_from": "the Materials Project"}], "energy_above_that_mixture_meV_per_atom": -58}, "notes_on_the_results": {"notes": ["Through its 9 F, La shares corners with 9 B. Through its 4 F, B shares corners with 3 La.", "The relaxed crystal is itself among the listed phases, one built by analogy with a form of CeB₃F₁₂.", "No moments survive from a start with parallel spins.", "The band gap is direct, at a point near k = (0.5, 0, 0.36). The conduction bands are as low at Γ, to within 0.01 eV. Here k is in the reciprocal axes of the conventional cell."]}, "run_times": {"relaxation_and_ground_state": ["The learned potential PET-MAD, first guess at the structure, which DFT may not use (32 atoms): 22 s on 4 vCPUs (AMD EPYC).", "r²SCAN single point (32 atoms, 36 k-points, spin-polarised): 23 s on 4 vCPUs (AMD EPYC).", "r²SCAN single point (32 atoms, 112 k-points): 12 s on 16 vCPUs (AMD EPYC).", "r²SCAN relaxation (32 atoms, 36 k-points, 7 steps): 18 s on 16 vCPUs (AMD EPYC).", "r²SCAN single point with band energies, 2 runs (32 atoms, 36 k-points): 9 s (bands at 25 k-points) and 14 s (bands at 53 k-points) on 16 vCPUs (AMD EPYC).", "Together these used 17 vCPU-minutes."]}}